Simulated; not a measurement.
{"formula": "C14H14CdN4S2", "space_group": "P2_1/c", "property": "effective masses", "method": {"name": "r²SCAN+rVV10 without spin–orbit coupling or phonons, as the bare bands' conductivity masses, averaged over each edge's carriers at 300 K", "program": "The DFT code and BoltzTraP2 26.3.1"}, "notes": ["A carrier's mass is the harmonic mean over directions.", "The distance to the next band is the least at one k-point, among the states within 0.1 eV of the edge.", "The remaining notes are on the crystal's structure and ground state.", "The gap in r²SCAN+rVV10 is typically 20 to 30% too narrow, by our tests."], "caution": "Some of these results are doubtful; see the notes after them.", "structure": {"cell": {"a": 10.998, "b": 5.756, "c": 12.876, "beta": 101.73}, "sites": [["Cd", "2a", 0, 0, 0], ["C", "4e", 0.0886, -0.0054, 0.4031], ["C", "4e", 0.2656, 0.239, 0.7148], ["C", "4e", 0.2717, 0.0914, 0.1386], ["C", "4e", 0.347, 0.0518, 0.7261], ["C", "4e", 0.3583, 0.1115, 0.0737], ["C", "4e", 0.434, 0.0307, 0.6617], ["C", "4e", 0.4389, 0.2004, 0.5856], ["N", "4e", 0.0862, 0.1782, 0.4417], ["N", "4e", 0.1849, 0.5933, 0.6226], ["H", "4e", 0.156, 0.6376, 0.6905], ["H", "4e", 0.1977, 0.2541, 0.765], ["H", "4e", 0.2196, 0.7381, 0.5941], ["H", "4e", 0.3428, 0.5784, 0.2862], ["H", "4e", 0.3606, -0.0188, 0.0132], ["H", "4e", 0.4978, 0.6148, 0.172], ["H", "4e", 0.5063, 0.1866, 0.5351], ["S", "4e", 0.0949, 0.7378, 0.3501]], "relaxed_in": "r²SCAN+rVV10", "starting_structure": "a measured one from the Crystallography Open Database"}, "values": {"electron_mass_mₑ": 6.2, "electron_masses_by_direction_mₑ": {"along b": 3.8, "at 9° from [101]": 7.0, "at 18° from [10−1]": 13}, "electron_density_of_states_mass_mₑ": 8.9, "effective_density_of_conduction_states_at_300_K_per_cm3": 6.7e+20, "conduction_bottom_at": "Γ", "distance_to_the_next_conduction_band_eV": 0.0, "hole_mass_mₑ": 2.2, "hole_masses_by_direction_mₑ": {"at 18° from [101]": 1.1, "at 9° from [10−1]": 3.2, "along b": 6.0}, "hole_density_of_states_mass_mₑ": 3.1, "effective_density_of_valence_states_at_300_K_per_cm3": 1.3e+20, "valence_top_at": "Γ", "distance_to_the_next_valence_band_eV": 0.07}, "ground_state": {"method": "r²SCAN+rVV10", "program": "dft", "energy_above_hull_meV_per_atom": 196, "magnetic_order": "none"}, "notes_on_the_results": {"notes": ["The remaining notes are on the crystal's structure and ground state.", "Its volume ends 5% smaller than in the measured structure from which it began. The calculation leaves out thermal and zero-point expansion."], "on_the_method": {"known_error": "We have no test on bands as narrow as its electrons', whose masses depend strongly on the functional, and whose real carriers often hop as small polarons, while in our tests the holes' masses of nine semiconductors were 13% off HSE06's."}}, "run_times": {"this_property": ["r²SCAN+rVV10 single point with band energies, 7 runs (70 atoms, 16 k-points): from 11 s (bands at 1 k-point) to 1.9 min (bands at 320 k-points) on 16 vCPUs (AMD EPYC), summing to 5.8 min.", "BoltzTraP2, band interpolation and Boltzmann transport (70 atoms, 11 bands, 475 irreducible k-points): 21 s on 4 vCPUs (AMD EPYC).", "Together these used 94 vCPU-minutes."]}}